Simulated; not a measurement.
{"property": "core-level binding energies and their shifts (XPS)", "molecule": "AlI3", "molecule_name": "aluminium triiodide", "structure_from": "One conformer of a single free molecule, which r²SCAN+rVV10 in our DFT code relaxed from the learned potential OrbMol's. Some such vapours are largely dimers, and some of these compounds may never have been made.", "series": ["Core levels of compounds of Al, as free molecules, changing the ligands", "Core levels of the compounds MI3, as free molecules, changing the central atom M"], "definition": "A binding energy is the energy that takes one electron out of that atom's core shell, with the other electrons relaxed and the nuclei held, as in the main line of an X-ray photoelectron spectrum (XPS). It counts from the vacuum level. A shift is this line less the other, so that a positive one is a higher binding energy. Its initial-state part is the change in the depth of the shell's Kohn–Sham level without a hole, and its final-state part is the rest, which is negative where the hole is better screened. Satellites, multiplets and vibrations are left out.", "method": "Plane-wave PAW DFT in VASP 6.6.1, in r²SCAN, HSE06, RPBE and PBEsol, all on that one structure, with a cutoff of 450 eV, real-space projectors, Gaussian smearing of 0.05 eV and a cube 15 Å wide, with the Coulomb kernel cut off. The PAW files are Al_GW and I. Each energy is the difference of two self-consistent total energies, with and without the hole (ΔSCF). The hole is spherical and has no spin, and the rest of the core is frozen. The runs have no spin. The electron leaves the molecule. With a hole the bands' fillings are held, with few or no empty bands, so VASP's warnings of too few bands and of their order are expected. The energy is minimised until a step gains under 3 meV, or for at most 40 steps (twice, if those still gain over 30), in PBEsol from the ground state's orbitals, and then in each other functional from the last one's. That aims at the state which grows out of the ground state, though where the hole pulls an empty level down, electrons can drift into it. Charges are Bader's, from critic2, and count the hole's own. They're only a rough guide to a shift, since a hole makes its atom's basin swell, and the border between two atoms of one element moves easily.", "scale": "The calculation gives only differences, so each functional is made to match one measured line of each element, which no shift depends on: Al 2p3/2 at 72.7 eV from the Fermi level in aluminium (as given by Preobrajenski et al., 2021), with HSE06 made to match r²SCAN on AlCl3 gas instead; I 3d5/2 at 627.56 eV in HI gas (as given by Beach, 1985). ", "known_errors": "Our lab check was on free molecules. r²SCAN missed 90 measured shifts between two gases or two atoms of one by 0.14 eV on average, or 7% of their mean size (HSE06 by 0.16 eV, RPBE by 0.21 eV and PBEsol by 0.17 eV), and by 0.8 at most, and had the right sign in 86 of the 86 of 0.2 eV or more. That met our own marks. It didn't cover all of this molecule's elements. The scale of Al is set in a metallic crystal, and carries over to other materials less well. On such scales r²SCAN's binding energies of gases were off from measurements by -0.1 to +0.1 eV for Sn, -1.2 to -0.3 eV for Ti, -1.1 to -0.3 eV for Cr, +0.3 to +0.4 eV for Fe and +0.2 to +0.9 eV for Co (at most 0.3%), and no other element was tested. A distance between such a line and another element's has that error too, and shifts between like compounds should be surer. On the molecules by which we chose the PAW files, r²SCAN's shifts differed on average from those of all-electron PySCF, whose whole core relaxes, by 0.15 eV for Al (6%; 6 molecules; 0.09 eV in the final-state part alone) and 0.05 eV for I (1%; 3 molecules; 0.32 eV in the final-state part alone). A line also depends on its structure: bonds 0.02 Å shorter moved one molecule's Hf 4f by 0.22 eV.", "second_code": "PySCF repeated the shifts on the same structures, also with a spherical hole that has no spin, but always in the line's own shell, and with the whole core relaxed. Its r²SCAN has all electrons, scalar relativity (X2C), and Dyall's triple-zeta basis, with its core functions on the hole's atom. That missed 84 of our check's measured shifts by 0.14 eV on average, or 7%, where VASP's r²SCAN missed them by 0.13.", "lines": [{"line": "Al 2p3/2", "atom": "Al1", "which_is": "Al bonded to 3 I", "atoms_like_it_with_itself": 1, "bond_lengths_ang": {"I": [2.45, 2.45, 2.45]}, "binding_energy_eV": {"r²SCAN": 81.67, "HSE06": 81.73, "RPBE": 81.39, "PBEsol": 81.5}, "shifts": [{"from": "free AlCl3's Al bonded to 3 Cl", "eV": {"r²SCAN": -0.97, "HSE06": -0.91, "RPBE": -1.0, "PBEsol": -0.9}, "initial-state_part_in_r²SCAN_eV": 0.03, "final-state_part_in_r²SCAN_eV": -1.0}], "that_shift_in_PySCF": {"eV": {"r²SCAN": -0.92}}, "in_r²SCAN": {"bader_charge_without_and_with_the_hole_e": [2.09, 1.41]}}, {"line": "I 3d5/2", "atom": "I2", "which_is": "I bonded to Al", "atoms_like_it_with_itself": 3, "bond_lengths_ang": {"Al": [2.45]}, "binding_energy_eV": {"r²SCAN": 626.55, "HSE06": 626.57, "RPBE": 626.48, "PBEsol": 626.56}, "shifts": [{"from": "free HI's I bonded to H", "eV": {"r²SCAN": -1.01, "HSE06": -0.99, "RPBE": -1.08, "PBEsol": -1.0}, "initial-state_part_in_r²SCAN_eV": -0.04, "final-state_part_in_r²SCAN_eV": -0.97}], "that_shift_in_PySCF": {"eV": {"r²SCAN": -0.92}}, "in_r²SCAN": {"bader_charge_without_and_with_the_hole_e": [-0.69, 0.07]}}], "agreement_of_the_functionals": {"shifts_whose_sign_they_agree_on": 2, "shifts_whose_sign_they_disagree_on": 0, "their_mean_span": "0.09 eV, or 9% of the shifts' mean size"}, "structure": {"about": "In Å. The atoms with lines are numbered.", "atoms": ["Al1 0.00 0.00 0.00", "I2 1.27 -0.06 2.10", "I -2.33 -0.76 -0.04", "I 1.06 0.82 -2.05"]}, "run_times": ["a molecule's ground state and core hole in PySCF, in r²SCAN, 2 runs (4 atoms): 72 to 77 s each on 16 vCPUs (Intel Xeon)."]}